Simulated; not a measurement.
{"formula": "CaV2O6", "space_group": "C2/m", "property": "electric field gradients and quadrupole couplings", "method": {"name": "r²SCAN", "program": "dft", "known_error": "In our tests on 74 crystals, 83 quadrupole couplings of various elements lay typically 10% from the measured ones, and within 25% four times in five, though small ones can be far off."}, "notes": ["The gradients are for atoms at rest. Vzz is the tensor's principal value of largest size. A coupling is the size of eQVzz/h, for the isotope's tabulated quadrupole moment Q (Stone, IAEA, INDC(NDS)-0833, 2021). A site's number counts its element's sites in the structure's order.", "The remaining notes are on the crystal's structure and ground state.", "A crystal with this formula and space group has been made, but this one began from another, predicted structure, and needn't have the same arrangement of atoms.", "In our tests on thirteen oxides of pentavalent V, the gap in r²SCAN was from 13% narrower than the measured one to 30% wider, and more often wider."], "caution": "Some of these results are doubtful; see the notes after them.", "values": {"sites": {"Ca": {"Vzz_1e21_V_per_m2": 2.25, "asymmetry": 0.39, "isotope": "43Ca", "quadrupole_coupling_size_MHz": 2.22, "highest_NQR_line_MHz": 0.468}, "V": {"Vzz_1e21_V_per_m2": 4.58, "asymmetry": 0.84, "Vzz_axis": "at 88° to its shortest bond (to O)", "isotope": "51V", "quadrupole_coupling_size_MHz": 5.76, "highest_NQR_line_MHz": 1.14}, "O1": {"Vzz_1e21_V_per_m2": 2.55, "asymmetry": 0.93, "isotope": "17O", "quadrupole_coupling_size_MHz": 1.58, "highest_NQR_line_MHz": 0.423}, "O2": {"Vzz_1e21_V_per_m2": 5.29, "asymmetry": 0.58, "isotope": "17O", "quadrupole_coupling_size_MHz": 3.27, "highest_NQR_line_MHz": 0.928}, "O3": {"Vzz_1e21_V_per_m2": -2.28, "asymmetry": 0.38, "isotope": "17O", "quadrupole_coupling_size_MHz": 1.41, "highest_NQR_line_MHz": 0.411}}}, "structure": {"cell": {"a": 9.358, "b": 3.579, "c": 7.126, "beta": 111.8}, "sites": [["Ca", "2a", 0, 0, 0], ["V", "4i", 0.1883, 0, 0.6384], ["O", "4i", 0.0308, 0, 0.6928], ["O", "4i", 0.3026, 0, 0.4349], ["O", "4i", 0.3318, 0, 0.8645]], "relaxed_in": "r²SCAN", "starting_structure": "a calculated one from the Alexandria database"}, "ground_state": {"method": "r²SCAN", "program": "dft", "energy_above_hull_meV_per_atom": 7, "magnetic_order": "none"}, "notes_on_the_results": {"notes": ["By Löwdin's projections, V's d orbitals hold 3.20 electrons, and dxy + dx²−y² − (dxz + dyz)/2 − dz² is +0.03, with z along the axis of Vzz. These counts move charge from anions to cations, so they compare only between sites with like neighbours, and to about 0.03 electron. A positive imbalance makes Vzz more positive, but uneven p orbitals, which aren't counted, often outweigh it.", "Where the asymmetry is near 1, Vzz's sign and axis say little.", "The remaining notes are on the crystal's structure and ground state.", "The crystal lies 7 meV per atom above another structure of this formula, one from the Materials Project in space group C2/m too but 14% larger in volume."]}, "run_times": {"this_property": ["r²SCAN single point with electric field gradients (9 atoms, 450 k-points): 14 s on 4 vCPUs (AMD EPYC).", "r²SCAN single point (9 atoms, 450 k-points): 15 s on 4 vCPUs (AMD EPYC).", "Together these used 1.9 vCPU-minutes."]}}